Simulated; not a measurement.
{"formula": "Ca2Sc2Si2O", "space_group": "I4/mmm", "property": "Seebeck coefficient against doping and temperature", "of": {"carriers": "electrons"}, "method": {"name": "Boltzmann equation at a constant relaxation time, on HSE06's bands with spin–orbit coupling", "program": "The DFT code and BoltzTraP2 26.3.1", "known_error": "In our tests on five undoped semimetals at 300 K, it had the wrong sign in two, and missed the measured coefficients by 8 to 79 μV/K, while it gave another, Fe₂VAl, a false gap of about 1 eV. In later tests with the DFT code on ScAs and WSi₂, whose bands overlap by over 1 eV, it had the right signs, and missed their small coefficients by up to 7 μV/K. Our only test on a doped crystal whose bands overlap by over 0.1 eV in r²SCAN was Cu₃SbSe₄, which is really a semiconductor, and there it missed measured coefficients by up to 370 μV/K. Our tests had bands that were fitted to HSE06's levels at fewer k-points."}, "notes": ["Each mass is that of one parabolic band with as many electrons and the same conductivity or Seebeck coefficient. Those are of the electrons alone, and count the undoped crystal's own among them.", "While one sign of carrier conducts, the coefficient depends on how the relaxation time changes with energy, and not on its length. The second set of values has scattering in proportion to the density of states, which in doped crystals missed measurements by more, nearly always falling short, and sometimes had the wrong sign. Among undoped semimetals it had the measured sign in CoSi, NbP, NbAs, TaAs and ScAs, but on r²SCAN's bands not in Fe₂VAl.", "Doping only moves the Fermi level in the static crystal's bands, which is crude at 10²¹ per cm³. Phonon drag and polarons are left out, and whether the crystal can be so doped or so heated isn't calculated."], "caution": "Some of these results are doubtful; see the notes after them.", "values": {"net_doping_per_cm3": [1e+18, 1e+19, 1e+20, 1e+21], "seebeck_coefficient_microvolt_per_K": {"300 K": [-19, -22, -39, -19], "600 K": [5, 2, -24, -37], "900 K": [17, 14, -7, -51]}, "seebeck_coefficient_with_scattering_by_density_of_states_microvolt_per_K": {"300 K": [48, 45, 7, -10], "600 K": [58, 56, 38, -19], "900 K": [52, 52, 44, -18]}, "seebeck_coefficient_by_axis_microvolt_per_K": {"a": {"300 K": [-66, -69, -72, -19], "600 K": [-38, -42, -66, -38], "900 K": [-21, -24, -47, -55]}, "c": {"300 K": [78, 81, 108, -25], "600 K": [106, 108, 128, 12], "900 K": [117, 118, 133, 89]}}, "conductivity_over_relaxation_time_1e18_per_ohm_m_s": {"300 K": [14, 15, 17, 45], "600 K": [19, 19, 20, 44], "900 K": [25, 25, 25, 44]}, "conductivity_over_relaxation_time_by_axis_1e18_per_ohm_m_s": {"a": {"300 K": [15, 15, 21, 66], "600 K": [20, 21, 24, 66], "900 K": [27, 27, 29, 64]}, "c": {"300 K": [14, 14, 9.4, 1.7], "600 K": [17, 17, 13, 2.1], "900 K": [20, 20, 16, 3.2]}}, "undoped_seebeck_coefficient_microvolt_per_K": {"300 K": -18, "600 K": 5, "900 K": 17}, "undoped_seebeck_coefficient_with_scattering_by_density_of_states_microvolt_per_K": {"300 K": 49, "600 K": 58, "900 K": 53}, "undoped_seebeck_coefficient_by_axis_microvolt_per_K": {"a": {"300 K": -66, "600 K": -38, "900 K": -21}, "c": {"300 K": 78, "600 K": 106, "900 K": 117}}, "undoped_conductivity_over_relaxation_time_1e18_per_ohm_m_s": {"300 K": 14, "600 K": 19, "900 K": 25}, "undoped_conductivity_over_relaxation_time_by_axis_1e18_per_ohm_m_s": {"a": {"300 K": 15, "600 K": 20, "900 K": 27}, "c": {"300 K": 14, "600 K": 17, "900 K": 20}}, "undoped_carriers_of_each_sign_per_cm3": {"300 K": 7e+19, "600 K": 1.1e+20, "900 K": 1.5e+20}, "fermi_level_above_the_conduction_band_bottom_eV": {"300 K": [0.03, 0.03, 0.06, 0.29], "600 K": [0.02, 0.02, 0.05, 0.29], "900 K": [0.0, 0.01, 0.04, 0.28]}, "conductivity_mass_in_electron_masses": {"300 K": [0.27, 0.28, 0.31, 0.63], "600 K": [0.36, 0.36, 0.39, 0.64], "900 K": [0.44, 0.44, 0.46, 0.66]}, "seebeck_mass_in_electron_masses": {"300 K": [1.0, 1.0, 0.96, 0.62], "600 K": [0.9, 0.9, 0.87, 0.65], "900 K": [0.83, 0.83, 0.82, 0.68]}, "highest_power_factor_over_relaxation_time_1e10_W_per_m_K2_s": {"300 K": 3.7, "600 K": 7.8, "900 K": 12}, "doping_at_that_power_factor_per_cm3": {"300 K": 3e+20, "600 K": 5e+20, "900 K": 9e+20}, "seebeck_coefficient_at_that_power_factor_microvolt_per_K": {"300 K": -41, "600 K": -50, "900 K": -54}, "overlap_of_these_bands_eV": 0.1}, "structure": {"cell": {"a": 4.308, "c": 15.423}, "sites": [["Ca", "4e", 0, 0, 0.1716], ["Sc", "4c", 0, 0.5, 0], ["Si", "4e", 0, 0, 0.3762], ["O", "2a", 0, 0, 0]], "relaxed_in": "r²SCAN", "starting_structure": "a guess, made by putting other elements into a known structure and scaling its cell"}, "ground_state": {"method": "r²SCAN", "program": "dft", "energy_above_hull_meV_per_atom": 0, "magnetic_order": "none"}, "notes_on_the_results": {"notes": ["Those differ slightly, which adds to the error of any difference between the runs, and can by itself fail a check.", "HSE06's levels were calculated at every k-point. A rough fit to them, from r²SCAN's bands, served only to choose the first of those k-points.", "The bands have an overlap of 0.10 eV, against an overlap of 0.20 eV in r²SCAN with spin–orbit coupling. A narrow gap or an overlap can change much with the method, and these results with it.", "Within 0.3 eV of their bottom, the conduction bands have minima at a point near k = (0.04, 0.04, 1) (4 valleys) and at the zone-boundary point k = (0, 0, 1) (one valley, 0.28 eV higher). Here k is in the reciprocal axes of the conventional cell. Valleys with a barrier of under 15 meV between them count as one. Where two bands cross, the interpolation can make the crossing look like a valley.", "The sums count the calculated bands' states within 1.2 eV of the band edges, with BoltzTraP2's limit on the Fermi function's argument (fd._FD_XMAX) set to 60. For the second set, our script finds the mean squared velocity at each energy in bins of 0.005 meV, on up to eight randomly shifted k-meshes.", "BoltzTraP2 interpolated the bands from 489 k-points that symmetry leaves distinct, and misses further points near the edges by about 1 meV. As a check, the sums were repeated with those further points in the interpolation, and on a coarser mesh of the interpolated bands, each time with other random shifts. That changes the given tables of Seebeck coefficients and conductivities by 1% or less, with a coefficient's size taken as at least 86 μV/K and at most 500.", "If the real crystal has a gap, even HSE06 may leave it too narrow or closed, since the structure was relaxed without one, which can move the bonds that set it.", "The undoped crystal's own electrons and holes change the coefficient by 10 μV/K or more up to 10²⁰ per cm³ at 300 K, up to 10²⁰ at 600 K and up to 10²⁰ at 900 K, and the second set's often at heavier doping and lower temperature too. Those values, of which some even have their sign reversed, hang on the overlap, and on giving electrons and holes the same relaxation time.", "The undoped values hang on the overlap, and the coefficient above all on the assumption that electrons and holes have the same relaxation time. At 300 K the two sets disagree even in its sign, so the bands alone don't settle it.", "The values without an axis are for grains of all orientations side by side. It can conduct under 5% as well along c as it does at best, so the coefficient there is of little use, and a few carriers of the other sign can set it.", "The highest power factor is sought among the dopings of 10¹⁷ to 10²¹ per cm³ that give the coefficient the carriers' own sign, and leave the Fermi level within 0.5 eV of the overlap. At 300, 600 and 900 K its coefficient is under 100 μV/K in size, so the carriers' own conduction of heat would leave a poor thermoelectric.", "The remaining notes are on the crystal's structure and ground state.", "The ground state's bands, in r²SCAN, touch or overlap only slightly, and that functional can close a real gap."]}, "run_times": {"this_property": ["r²SCAN+SOC single point with band energies, 8 runs (7 atoms, 400 k-points): from 11 s (bands at 12 k-points) to 27 s (bands at 69 k-points) on 16 vCPUs (Intel Xeon), summing to 2.3 min.", "Gaussian-process model of a hybrid's correction to the bands, 5 runs: 2 s each on 4 vCPUs (Intel Xeon), summing to 10 s.", "HSE06+SOC single point with band energies, 4 runs (7 atoms, 75 k-points, light settings): from 37 s to 1.7 min (both of those: bands at 13 k-points) on 16 vCPUs, summing to 4.8 min.", "HSE06+SOC single point with band energies, 5 runs (7 atoms, 75 k-points, light settings): from 87 s (bands at 3 k-points) to 2.4 h (bands at 174 k-points) on 16 vCPUs (Intel Xeon), summing to 5.4 h.", "BoltzTraP2, band interpolation and Boltzmann transport, 3 runs (7 atoms, 7 bands): from 29 s (513 irreducible k-points) to 38 s (489 irreducible k-points) on 4 vCPUs (AMD EPYC), summing to 96 s.", "BoltzTraP2, band interpolation and search for valleys (7 atoms, 7 bands, 489 irreducible k-points): 20 s on 4 vCPUs (AMD EPYC).", "Together these used 88 vCPU-hours."]}}